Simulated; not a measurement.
{"formula": "RuRhCuGe", "space_group": "F-43m", "property": "relaxed structure and formation energy", "method": {"name": "r²SCAN", "program": "dft", "known_error": "On alloys and other crystals with few anions or none in our tests, it missed measured formation enthalpies by 0.05 eV per atom and volumes by 1.5% on average. Its competing phases and elements may have used any of our builds. Put on one zero, their energies agreed within 0.13 meV per atom in nine of ten, but about one magnetic run in fifty ended in another state."}, "notes": ["A learned potential took the relaxation's first steps, and DFT finished it. No distortion of lower symmetry was looked for, except any that an order of spins or orbitals brings, so the crystal may be unstable against one.", "The hull is built from a list of measured and predicted phases of these elements, in the same method. Most of those were relaxed by a learned potential and then loosely by DFT, which in a few left the potential's cell as it was.", "In our tests the cohesive energies of 22 transition metals missed by 0.4 eV per atom on average, and a compound carries its elements' errors in proportion.", "The states at the Fermi level are averaged over about 0.1 eV.", "The formation energy is relative to hcp Ru, fcc Rh, fcc Cu and diamond Ge.", "Our list of phases has no other structure of this formula, so none was compared."], "structure": {"cell": {"a": 5.93}, "sites": [["Ru", "4a", 0, 0, 0], ["Rh", "4b", 0.5, 0.5, 0.5], ["Cu", "4c", 0.25, 0.25, 0.25], ["Ge", "4d", 0.75, 0.75, 0.75]], "relaxed_in": "r²SCAN", "before_relaxation": {"source": "a calculated one from the Alexandria database", "space_group": "F-43m", "cell": {"a": 5.998}, "sites": [["Ru", "4a", 0, 0, 0], ["Rh", "4b", 0.5, 0.5, 0.5], ["Cu", "4c", 0.25, 0.25, 0.25], ["Ge", "4d", 0.75, 0.75, 0.75]]}}, "values": {"formation_energy_eV_per_atom": -0.189, "energy_above_hull_meV_per_atom": 91, "cohesive_energy_eV_per_atom": 5.07, "band_gap_eV": 0.0, "states_at_fermi_level_per_eV_per_atom": 0.98, "unenhanced_sommerfeld_coefficient_mJ_per_K2_per_mol_of_atoms": 2.3, "density_g_per_cm3": 10.83, "volume_Å3_per_atom": 13.03, "magnetic_order": "none", "dimensions_of_bonding": 3, "is_polar": false, "nearest_neighbours_Å": {"Rh–Cu": 2.57, "Ru–Cu": 2.57, "Ru–Ge": 2.57}, "neighbours": {"Ru": "4 Cu at 2.57 Å, 4 Ge at 2.57 Å and 6 Rh at 2.97 Å", "Rh": "4 Cu at 2.57 Å, 4 Ge at 2.57 Å and 6 Ru at 2.97 Å", "Cu": "4 Ru at 2.57 Å, 4 Rh at 2.57 Å and 6 Ge at 2.97 Å", "Ge": "4 Ru at 2.57 Å, 4 Rh at 2.57 Å and 6 Cu at 2.97 Å"}, "lowest_mixture_of_other_formulas": [{"formula": "RhGe", "space_group": "Pnma", "share_of_atoms": 0.5, "formation_energy_eV_per_atom": -0.558, "structure_is_from": "the Materials Project"}, {"formula": "Cu", "share_of_atoms": 0.25}, {"formula": "Ru", "share_of_atoms": 0.25}], "energy_above_that_mixture_meV_per_atom": 91}, "notes_on_the_results": {"notes": ["No lower state came from starting with parallel or opposed spins. The first, coarse run had moments, which died in the relaxation."]}, "run_times": {"relaxation_and_ground_state": ["The learned potential PET-MAD, first guess at the structure, which DFT may not use (4 atoms): 9 s on 4 vCPUs (Intel Xeon).", "r²SCAN single point, 13 runs: from 5 s (4 atoms, 9×9×9 k-mesh, light settings) to 17 s (8 atoms, 432 k-points, spin-polarised, light settings) on 4 vCPUs (AMD EPYC), summing to 2.2 min.", "r²SCAN relaxation, 3 runs (4 atoms, 4 steps): from 11 s (9×9×9 k-mesh, spin-polarised) to 13 s (16×16×16 k-mesh) on 4 vCPUs (AMD EPYC), summing to 35 s.", "r²SCAN single point with band energies (4 atoms, 1,024 k-points, bands at 145 k-points): 7 s on 4 vCPUs (AMD EPYC).", "Together these used 12 vCPU-minutes."]}}